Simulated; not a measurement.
{"step": "Rh(C2H4)2(Cp)* + O* → Rh(cyclo[CCHCHCHCH])(C2H4)2* + OH*", "covered_by": "O*, 14 in the cell, or 7.9 a nm²", "abbreviations": {"Cp": "cyclopentadienyl, C5H5"}, "face": "Rh(211)", "about": "Part of a network of reactions for the thermal atomic layer deposition of Rh on itself. The slab was cut from the crystal at rev-vdW-DF2's lattice (a = 3.811 Å), and is 8.4 Å thick, with its lowest 50% of atoms held. It has (111) terraces three atoms wide, between (100) steps. In rev-vdW-DF2's tests of this slab with Cl, CO and an adatom, a finer k-mesh than the energies' moved an energy of adsorption by up to 0.02 eV (1.3%), a wider cell (where the site was the same) by 0.006 eV (0.4%), and more held layers by 0.03 eV (1.7%), where the percentages are of those energies' mean size. The clean slab has no moment in rev-vdW-DF2, but r²SCAN+rVV10 has a magnetic state that is 2 meV an atom lower, which isn't used.", "method": "Plane-wave PAW DFT in our DFT code. rev-vdW-DF2 made the structures and vibrations, from starts that learned potentials proposed, and r²SCAN+rVV10, optB88-vdW and RPBE are single points on those structures. optB88-vdW is close kin to rev-vdW-DF2, so their agreement shows little. RPBE has no dispersion, so it binds large fragments too weakly, to the slab and to each other. A star marks what is adsorbed. Energies are electronic, with no zero-point energy unless they say so. PET-MAD ran with D3 dispersion. The slab is Rh120, with its lowest 60 atoms held, in a cell of 1.78 nm² by 25 Å, with a dipole correction. Its k-mesh is 2×2 shifted for structures and 2×2 shifted for energies, which are extrapolated from a Gaussian smearing of 0.2 eV. Each energy had a search for lower electronic states. rev-vdW-DF2's also tested for a magnet, and the other methods have spin only where it found one. In a bond or a structure the slab's atoms are marked (s) and the layer's (l), and z is from the slab's highest atom under the layer alone. Atoms count as bonded within 1.22 times the sum of their covalent radii plus 0.1 Å, and hollows of different stacking aren't told apart. Wavenumbers are with the slab held still, so by the reduced mass the stretch of a bond to one of its atoms is too low, by up to about half where that atom is much the lighter. The layer is held still too, so the stretch of a heavy atom's bond to one of its light atoms can be several times too low. The layer's copies are spectators, and whatever the equation names is added to them. Every structure has that same count, which stay whole on the slab but are arranged anew, and its energy is taken against the layer alone, as its own search arranged it, which needn't be the lowest way. What is added can squeeze the spectators into the rest of a small cell, which can cost more than on a wide face at this coverage. Only a metal atom that is added, bare or in a complex, may bond to spectators, and not if one of its ligands is their like. Any other bond to one counts as another species, and so as another step. Whether such a layer would form, or last at a process's temperature, isn't tested here. Each reactant and product is at its lowest found, in a cell of its own with the whole layer. But Rh(C2H4)2(Cp)* was sought by landing the free molecule, so a lower form may lie behind a barrier. A path may pass through such a form, and the values still count from the given one.", "the_layer_alone_in_rev-vdW-DF2": {"copies_by_their_bonds": {"O to 3 Rh": 13, "O to 2 Rh": 1}}, "search": "The learned potential PET-MAD began 18 scans and 40 guesses with the bonds half made, tried tops in 64 further arrangements of the spectators, and refined the lowest. DFT tried 3 of its lowest paths, and a lower one may exist. Moves between sites, of the spectators too, are taken to be faster than the step.", "known_errors": ["Against 15 barriers of small molecules on Ru, Rh, Ir and NiAl, derived from measurements (three are those of functionals that match molecular beams, one of them RPBE), the mean absolute error was 0.41 eV (46% of the mean size) in rev-vdW-DF2, 0.50 (55%) in r²SCAN+rVV10, 0.35 (39%) in optB88-vdW and 0.16 (18%) in RPBE. On average rev-vdW-DF2 put the 7 from the gas 0.56 eV (77%) too low, the 5 splittings on the surface 0.29 eV (31%) too low and the 3 recombinations 0.28 eV (22%) too high. In rev-vdW-DF2, 29 differences between them of over 0.2 eV (0.87 on average) were 58% off, and 86% had the right sign. So rev-vdW-DF2 missed our pass mark (0.2 eV and 25%, with differences under 50% off and 85% right in sign). RPBE met it. Trends between faces are barely tested. No measured case had a halogen, a precursor or a large ligand, or was on Mo or a silicide.", "In all 26 whole reactions that were checked against tabulated enthalpies (of metal halides, carbonyls and RuO₄), all four methods put the way from the gaseous precursor to the film too far uphill, by a mean 1.6 to 1.9 eV a molecule (47% to 57% of the mean size). Their spread doesn't show this error, and how it's shared among the steps is unknown.", "That check is of clean faces. Among spectators only two values were checked, water's binding among O on Ru and CO's barrier to burning among O on Rh (with 0.44 of a layer, against the measured 0.5), and the mean absolute error was 0.18 eV (20% of the mean size) in rev-vdW-DF2, 0.33 (37%) in r²SCAN+rVV10, 0.18 (21%) in optB88-vdW and 0.27 (30%) in RPBE. These are too few for a pass.", "A lower arrangement may exist. A fragment that is no step's reactant has seldom had such a start.", "Of 161 random states and tops on covered faces, a search twice as long from another seed found one lower by over 0.1 eV for 29 (18%), by 1.12 eV at most, and only a higher one for 25. It found one for 1 of the 2 that had none.", "In 14 random cases with no spin in the narrower cells, VASP's r²SCAN+rVV10 gave the saddles' heights over their two ends within 0.008 eV of this program's on average (1.0% of their mean size), and 0.04 eV at worst."], "outcome": "The top is a saddle that was converged on DFT's forces, with a negative curvature along its mode. DFT relaxations from its two sides gave the structures before and after it. Those could stop at 0.05 eV/Å, so either may be a shelf and no true minimum.", "top_above_the_reactants_eV": {"covered": {"rev-vdW-DF2": 1.24, "r²SCAN+rVV10": 1.27, "optB88-vdW": 1.38, "RPBE": 1.4, "range": "0.16 eV, 12% of their mean size (0.14 eV without RPBE)"}, "clean": {"rev-vdW-DF2": 1.37, "r²SCAN+rVV10": 1.37, "optB88-vdW": 1.55, "RPBE": 1.76}}, "rise_of_the_top_from_the_clean_face_eV": {"rev-vdW-DF2": 2.68, "r²SCAN+rVV10": 2.77, "optB88-vdW": 2.51, "RPBE": 2.79, "range": "0.28 eV, 10% of their mean size (0.26 eV without RPBE)", "signs": "agree"}, "rates": {"about": "By transition-state theory, at kT/h over the highest in free energy of the top and the two sides, with no tunnelling, diffusion or count of equivalent paths. Where two fragments meet, a constant is per site, and is to be multiplied by both coverages. The adsorbate's atoms vibrate harmonically on a rigid slab, with imaginary modes and those under 50 cm⁻¹ raised to that, which understates the entropy of what is loosely bound. They leave out the layer's own vibrations and the entropy of its arrangements. The products apart have no energy here, so no rise to them is counted.", "°C": [200, 300, 400], "forward": {"rev-vdW-DF2_zero_point_change_to_the_top_eV": -0.12, "rev-vdW-DF2_prefactor_over_the_top_at_300_°C_per_s": "3.9e+12", "log10_rate_constant_per_s": {"rev-vdW-DF2": [0.6, 2.8, 4.3], "r²SCAN+rVV10": [0.3, 2.5, 4.1], "optB88-vdW": [-0.8, 1.6, 3.3], "RPBE": [-1.1, 1.4, 3.1], "range": [1.7, 1.4, 1.2], "range_without_RPBE": [1.4, 1.2, 1.0]}}}, "in_rev-vdW-DF2": {"apart": {"Rh(C2H4)2(Cp)*": "Rh to 5 Rh; C to 1 Rh (×5)", "O*": "O to 3 Rh"}, "along_the_path": {"before": {"eV_against_the_top_on_the_structures_mesh": -1.02, "parting_C16–H17_Å": 1.09, "forming_H17–O24_Å": 1.99, "bonded": "Rh to 5 Rh; C to 1 Rh (×5); O to 2 Rh"}, "top": {"eV_against_the_top_on_the_structures_mesh": 0.0, "parting_C16–H17_Å": 1.68, "forming_H17–O24_Å": 1.05, "bonded": "Rh to 5 Rh; C to 1 Rh (×5); O to 2 Rh"}, "after": {"eV_against_the_top_on_the_structures_mesh": -0.01, "parting_C16–H17_Å": 1.96, "forming_H17–O24_Å": 1.0, "bonded": "Rh to 5 Rh; C to 1 Rh (×5); O to 2 Rh"}}, "at_the_top": {"bonds_to_the_slab_Å": {"Rh1–Rh(s)": [2.69, 2.76, 2.78, 2.82, 2.82], "C8–Rh(s)": [2.15], "C16–Rh(s)": [1.95], "C18–Rh(s)": [2.16], "C20–Rh(s)": [2.26], "C22–Rh(s)": [2.19], "O24–Rh(s)": [1.97, 2.06]}, "own_bonds_Å": {"Rh1–C2": 2.22, "Rh1–C5": 2.19, "C2–C5": 1.4, "Rh1–C11": 2.2, "C8–C11": 1.45, "Rh1–C14": 2.18, "C14–C16": 1.49, "C16–C18": 1.49, "C18–C20": 1.47, "C14–C22": 1.52, "C20–C22": 1.43}, "bader_charge_e": -0.34, "bader_charges_e": {"Rh1": 0.31, "C2": -0.1, "C5": -0.08, "C8": -0.1, "C11": -0.07, "C14": -0.09, "C16": -0.22, "C18": -0.09, "C20": -0.08, "C22": -0.07, "O24": -0.91}, "work_function_eV": {"the_layer_alone": 5.82, "with_it": 5.18}, "wavenumbers_cm-1": "196i 78 104 128 153 167 176 189 216 226 241 247 271 297 321 322 343 354 371 413 444 476 503 568 658 672 706 724 774 781 812 830 834 893 905 912 925 940 951 957 973 978 981 1006 1034 1040 1056 1092 1103 1183 1203 1209 1241 1277 1320 1395 1419 1432 1494 2100 2872 2970 2980 3031 3042 3046 3048 3073 3078 3099 3119 3140", "to_the_nearest_spectators_Å": ["H3–O(l) 2.03", "H7–O(l) 2.16", "O24–O(l) 2.64"], "structure_Å": "Rh1 0.00 0.00 0.79; C2 0.19 -1.88 1.95; H3 0.46 -2.70 1.28; H4 -0.70 -2.06 2.56; C5 1.18 -0.99 2.36; H6 1.07 -0.44 3.30; H7 2.19 -1.12 1.99; C8 -2.28 1.50 1.95; H9 -1.90 2.53 2.06; H10 -3.33 1.41 2.23; C11 -1.38 0.47 2.44; H12 -1.90 -0.47 2.68; H13 -0.70 0.76 3.24; C14 1.18 1.64 1.60; H15 0.74 1.68 2.61; C16 1.02 2.98 0.94; H17 -0.55 3.52 0.70; C18 2.04 3.90 1.50; H19 1.78 4.83 2.02; C20 3.12 3.01 1.95; H21 3.98 3.34 2.53; C22 2.69 1.66 1.81; H23 3.20 0.84 2.32; O24 -1.33 4.10 0.30; Rh(s) -0.42 1.24 -1.67; Rh(s) 0.11 -1.34 -1.69; Rh(s) 1.96 0.39 -1.01; Rh(s) -2.45 0.88 -0.10; Rh(s) -1.96 -1.77 -0.19; Rh(s) 1.39 3.01 -0.97; Rh(s) 3.23 4.71 -0.11; Rh(s) 3.80 2.13 -0.01; Rh(s) -0.96 3.89 -1.72; Rh(s) -3.12 3.40 -0.16; O(l) 1.59 -3.74 -0.05; O(l) 3.72 -1.97 0.71; O(l) -0.52 6.59 -0.05"}}, "notes": ["Some of the clean face's values are from a cell of another width."], "doubts": ["Some of these results are doubtful; see the notes after them."], "notes_on_the_results": {"doubts": ["Rh(C2H4)2(Cp)* has a ring that lies on the surface, and holds its Rh by only one carbon, so it's well on the way to splitting.", "In rev-vdW-DF2 2 of 4 starts of Rh(C2H4)2(Cp)* didn't stay as they were. The lowest of those became Rh(C2H4)(Cp)* + C2H4*, 0.45 eV below the given state, which may be short-lived.", "Rh(C2H4)2(Cp)* on the clean face has a ring that lies on the slab, and holds its Rh by only one carbon, so it's well on the way to splitting.", "In rev-vdW-DF2 3 of 4 starts of Rh(C2H4)2(Cp)* on the clean face didn't stay as they were. The lowest of those became Rh(C2H4)* + (Cp)* + C2H4*, 1.59 eV below the given state, which may be short-lived."]}, "run_times": ["a search for a fragment's layers with the learned potential PET-MAD (160 atoms): 5,590 s on 16 vCPUs (Intel Xeon).", "anneals by molecular dynamics, and relaxations with a learned potential, and not DFT (134 atoms): 45 s on one shared H100.", "relaxations with a learned potential, and not DFT (134 atoms): 1 s on one shared H100.", "rev-vdW-DF2 relaxation of a slab in our DFT code, 5 runs (134 atoms): 206 to 1,100 s each on 16 vCPUs (AMD EPYC, Intel Xeon).", "rev-vdW-DF2 single point on a slab in our DFT code, with a search for lower electronic states, 4 runs (134 to 158 atoms): 62 to 1,194 s each on 16 vCPUs (AMD EPYC, Intel Xeon).", "a search for a fragment's poses with the learned potential PET-MAD (143 atoms): 2,230 s on 16 vCPUs (AMD EPYC).", "a search for a step's saddles with the learned potential PET-MAD, 2 runs (144 to 158 atoms): 1,253 to 3,292 s each on 16 vCPUs (AMD EPYC, Intel Xeon).", "a search for a fragment's poses among spectators with the learned potential PET-MAD (157 atoms): 2,822 s on 16 vCPUs (AMD EPYC).", "rev-vdW-DF2 search for a saddle and its ends in our DFT code, with the learned potential PET-MAD choosing the steps (158 atoms): 5,152 s on 16 vCPUs (Intel Xeon).", "r²SCAN+rVV10 single point on a slab in our DFT code, with a search for lower electronic states, 2 runs (134 to 158 atoms): 668 to 736 s each on 16 vCPUs (Intel Xeon).", "optB88-vdW single point on a slab in our DFT code, with a search for lower electronic states, 2 runs (134 to 158 atoms): 95 to 122 s each on 16 vCPUs (AMD EPYC, Intel Xeon).", "RPBE single point on a slab in our DFT code, with a search for lower electronic states, 2 runs (134 to 158 atoms): 86 to 96 s each on 16 vCPUs (AMD EPYC).", "rev-vdW-DF2 force constants of an adsorbate by finite differences in our DFT code, 4 runs (158 atoms): 1,773 to 2,480 s each on 16 vCPUs (AMD EPYC)."]}